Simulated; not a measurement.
{"material": "amorphous Mg₀.₈Ta₀.₂O₁.₃ on Si", "family": "amorphous insulators on silicon, germanium and other cubic channels", "design": {"channel": "Si", "host": "Mg", "guest": "Ta", "share": 0.2, "nitrogen": 0}, "what": "one periodic stack of amorphous Mg₀.₈Ta₀.₂O₁.₃ and Si(001), with two interfaces", "formula": "Mg48Ta12O94Si88", "method": "A stack is periodic, with two abrupt interfaces on Si(001), and has no native oxide, interlayer, hydrogen or fixed charge. The insulator has just enough extra anions to take the electrons of the faces' cut bonds. The insulator was melted and quenched between the faces by the learned potential PET-MAD, with every mass set to 25 u, under restraints that keep the channel whole, its back bonds free of anions, the anions apart and the film unpolarised. Then r²SCAN relaxed it for up to about eight steps at one k-point, with the channel's inner planes held, and lined up the two sides by the potentials at their atoms. The insulator's edges are medians over 6 cells of the glass alone, which PET-MAD quenched and r²SCAN relaxed. They are from PBE0 with 1/ε∞ of exact exchange, in one snapshot of PET-MAD's zero-point and 300 K vibrations. The channel's edges are HSE06's at r²SCAN's lattice, with the valence edge raised as spin–orbit coupling raises r²SCAN's. The code is our DFT code, but for the channel's lattice and spin–orbit shift and the glass's ε∞, which are VASP's.", "check_against_measurements": {"summary": "This method failed its check, against internal photoemission from one group on 12 channels and photoemission from seven groups on silicon. Between channels, a change in the insulator's conduction edge over the channel's valence edge was 0.68 eV off (root mean square), where 0.5 was allowed and predicting no change gives 0.70. A change of insulator was 0.69 eV off for electrons, against 0.64, and 0.87 for holes, against 0.92. Without silica, both were about twice as far off as predicting no change. Against internal photoemission, the conduction edges of insulators other than silica lay 0.5 eV too low on silicon, on average, and 0.5 eV too high on germanium. Barriers for holes were 0.7 eV too high on average, and Al₂O₃'s and HfO₂'s on silicon 0.9 to 2.3 eV too high. Nine of the alloy channels weren't compared, SiGe among them. The channel's gap, which the barrier for electrons subtracts, is unchecked, as are the density, the permittivity and the bonds.", "properties": {}}, "caveats": ["The potential feels no long-range field, and it sets where the ions near the interface end up, and so the interface's dipole. Melting eight pairs again in r²SCAN moved their mean barriers by up to 0.7 eV, and the standard errors leave that out.", "A stack has a gap if r²SCAN gives it over 0.3 eV at its one k-point. The others are averaged in, and the mean is unsound if they are the majority.", "By our own rule, a cell is partly crystallised if its cations' strongest Bragg peak is over half a perfect crystal's. Glassy ones have 0.15 to 0.4 of it, and some lie between.", "The hybrid's gaps of these glasses can miss those of real films by about 2 eV either way. Silica's is 9.9 eV against a measured 8.9 (Afanas'ev and Stesmans, 2000)."], "against_photoemission": "This very pair wasn't compared. In the check's MgO on Si, the insulator's conduction edge over the channel's valence edge is 0.80 eV below one group's measured value, and the barrier for holes is 0.31 eV above what follows from that group's gap of the insulator. This design may miss by another amount.", "this_stack": {"electron_barrier_ev": 1.31, "hole_barrier_ev": 3.71, "r2scan_gap_at_one_k_point_ev": 1.231}, "mean_of_all_stacks": {"electron_barrier_ev": 1.52, "hole_barrier_ev": 3.501, "percent_with_a_gap": 100.0}, "partly_crystallised": false, "strongest_bragg_peak_of_the_cations": 0.239, "mean_atom_of_the_channel_faces": {"bonds_to_insulator_anions": 2.0, "bonds_to_insulator_cations": 0.188, "bonds_along_the_face": 0.0, "share_with_under_four_bonds": 0.0}, "largest_force_left_ev_angstrom": 0.153, "quench_ps": 14.1, "structure_from_learned_potential": {"lattice_angstrom": [[10.88, 0.0, 0.0], [0.0, 10.88, 0.0], [0.0, 0.0, 31.861]], "sites_fractional": [["Si", 0.9598, 0.9818, 0.4297], ["Si", 0.266, 0.2734, 0.419], ["Si", 0.9737, 0.5039, 0.4347], ["Si", 0.2676, 0.7857, 0.4309], ["Si", 0.4749, 0.0005, 0.4238], ["Si", 0.7754, 0.2806, 0.4333], ["Si", 0.4691, 0.4785, 0.4334], ["Si", 0.7586, 0.7653, 0.4153], ["Si", 0.1148, 0.3909, 0.3874], ["Si", 0.3724, 0.1322, 0.3783], ["Si", 0.1213, 0.8851, 0.3879], ["Si", 0.3723, 0.6317, 0.3895], ["Si", 0.6231, 0.38, 0.3902], ["Si", 0.8705, 0.1338, 0.3869], ["Si", 0.619, 0.8899, 0.3815], ["Si", 0.8807, 0.6259, 0.3811], ["Si", 0.002, 0.2536, 0.3434], ["Si", 0.2448, 0.0004, 0.3408], ["Si", 0.0073, 0.7543, 0.3418], ["Si", 0.2492, 0.5063, 0.3438], ["Si", 0.5085, 0.2557, 0.3416], ["Si", 0.7514, 0.009, 0.3411], ["Si", 0.4988, 0.7493, 0.3427], ["Si", 0.7476, 0.4991, 0.3426], ["Si", 0.125, 0.125, 0.2988], ["Si", 0.375, 0.375, 0.2988], ["Si", 0.125, 0.625, 0.2988], ["Si", 0.375, 0.875, 0.2988], ["Si", 0.625, 0.125, 0.2988], ["Si", 0.875, 0.375, 0.2988], ["Si", 0.625, 0.625, 0.2988], ["Si", 0.875, 0.875, 0.2988], ["Si", 0.0, 0.0, 0.2561], ["Si", 0.25, 0.25, 0.2561], ["Si", 0.0, 0.5, 0.2561], ["Si", 0.25, 0.75, 0.2561], ["Si", 0.5, 0.0, 0.2561], ["Si", 0.75, 0.25, 0.2561], ["Si", 0.5, 0.5, 0.2561], ["Si", 0.75, 0.75, 0.2561], ["Si", 0.125, 0.375, 0.2134], ["Si", 0.375, 0.125, 0.2134], ["Si", 0.125, 0.875, 0.2134], ["Si", 0.375, 0.625, 0.2134], ["Si", 0.625, 0.375, 0.2134], ["Si", 0.875, 0.125, 0.2134], ["Si", 0.625, 0.875, 0.2134], ["Si", 0.875, 0.625, 0.2134], ["Si", 0.0, 0.25, 0.1707], ["Si", 0.25, 0.0, 0.1707], ["Si", 0.0, 0.75, 0.1707], ["Si", 0.25, 0.5, 0.1707], ["Si", 0.5, 0.25, 0.1707], ["Si", 0.75, 0.0, 0.1707], ["Si", 0.5, 0.75, 0.1707], ["Si", 0.75, 0.5, 0.1707], ["Si", 0.125, 0.125, 0.1281], ["Si", 0.375, 0.375, 0.1281], ["Si", 0.125, 0.625, 0.1281], ["Si", 0.375, 0.875, 0.1281], ["Si", 0.625, 0.125, 0.1281], ["Si", 0.875, 0.375, 0.1281], ["Si", 0.625, 0.625, 0.1281], ["Si", 0.875, 0.875, 0.1281], ["Si", 0.0002, 0.0011, 0.0857], ["Si", 0.2485, 0.2503, 0.0839], ["Si", 0.9998, 0.4993, 0.0836], ["Si", 0.2478, 0.7531, 0.0843], ["Si", 0.4958, 0.0058, 0.084], ["Si", 0.7489, 0.2519, 0.0836], ["Si", 0.4987, 0.5017, 0.0858], ["Si", 0.7489, 0.7517, 0.0868], ["Si", 0.126, 0.3754, 0.0394], ["Si", 0.372, 0.1282, 0.0381], ["Si", 0.1239, 0.8797, 0.0411], ["Si", 0.375, 0.6282, 0.043], ["Si", 0.6227, 0.3809, 0.0415], ["Si", 0.8779, 0.1253, 0.0421], ["Si", 0.6269, 0.88, 0.0448], ["Si", 0.8683, 0.6261, 0.0434], ["Si", 0.0213, 0.2261, 0.9973], ["Si", 0.2302, 0.0167, 0.9945], ["Si", 0.9696, 0.7743, 0.0032], ["Si", 0.2664, 0.4932, 0.9986], ["Si", 0.4744, 0.2842, 0.9985], ["Si", 0.7634, 0.9859, 0.0001], ["Si", 0.5223, 0.7382, 0.0036], ["Si", 0.7272, 0.5251, 0.9981], ["Mg", 0.9098, 0.1728, 0.5209], ["Ta", 0.8871, 0.9294, 0.5927], ["O", 0.0655, 0.8838, 0.8051], ["O", 0.3322, 0.8647, 0.7041], ["O", 0.2784, 0.0021, 0.5316], ["O", 0.7692, 0.4749, 0.9541], ["Mg", 0.201, 0.7129, 0.6918], ["O", 0.5387, 0.1906, 0.7051], ["O", 0.8064, 0.7553, 0.7216], ["Mg", 0.7306, 0.6079, 0.7541], ["O", 0.0878, 0.1967, 0.5422], ["O", 0.9545, 0.2589, 0.9536], ["O", 0.8973, 0.49, 0.7589], ["O", 0.4582, 0.0671, 0.8841], ["O", 0.8671, 0.8804, 0.9842], ["O", 0.5937, 0.316, 0.5474], ["Mg", 0.1362, 0.9685, 0.9049], ["Mg", 0.9148, 0.792, 0.7784], ["O", 0.549, 0.7202, 0.7364], ["O", 0.7165, 0.586, 0.5301], ["Mg", 0.8169, 0.664, 0.5783], ["Mg", 0.6092, 0.5033, 0.8536], ["O", 0.2225, 0.6052, 0.8665], ["Ta", 0.3378, 0.1787, 0.8604], ["O", 0.0127, 0.7247, 0.9585], ["O", 0.481, 0.5475, 0.8131], ["O", 0.0915, 0.7954, 0.8855], ["O", 0.2898, 0.3295, 0.8842], ["Ta", 0.4733, 0.7695, 0.688], ["Mg", 0.701, 0.2756, 0.8442], ["Mg", 0.9714, 0.0242, 0.8333], ["O", 0.8599, 0.8614, 0.4402], ["O", 0.3418, 0.2706, 0.5322], ["Mg", 0.4472, 0.416, 0.5358], ["Mg", 0.8687, 0.1192, 0.9264], ["O", 0.9732, 0.5479, 0.5857], ["Mg", 0.6743, 0.116, 0.6749], ["Mg", 0.7377, 0.3999, 0.5218], ["O", 0.5856, 0.889, 0.6676], ["O", 0.1935, 0.578, 0.6427], ["O", 0.0458, 0.9947, 0.5943], ["O", 0.5127, 0.254, 0.9507], ["O", 0.355, 0.6157, 0.6983], ["O", 0.3802, 0.5233, 0.5842], ["O", 0.7897, 0.7287, 0.8919], ["O", 0.5073, 0.6472, 0.6442], ["Mg", 0.271, 0.3033, 0.7272], ["O", 0.5137, 0.566, 0.9001], ["O", 0.5348, 0.9635, 0.7812], ["O", 0.699, 0.8517, 0.5938], ["Mg", 0.6278, 0.2924, 0.6076], ["O", 0.7433, 0.5075, 0.6077], ["Ta", 0.3634, 0.5088, 0.6437], ["O", 0.4611, 0.7429, 0.5209], ["Mg", 0.149, 0.4409, 0.8665], ["Ta", 0.7828, 0.1186, 0.7689], ["Ta", 0.1579, 0.7516, 0.8312], ["O", 0.5097, 0.0646, 0.468], ["Ta", 0.2312, 0.1588, 0.5141], ["O", 0.9655, 0.0347, 0.4776], ["Mg", 0.0768, 0.6875, 0.6089], ["Ta", 0.8912, 0.4095, 0.6089], ["O", 0.5417, 0.016, 0.5475], ["O", 0.764, 0.2269, 0.8965], ["O", 0.3058, 0.1221, 0.7127], ["Mg", 0.6156, 0.7027, 0.9207], ["Mg", 0.409, 0.1945, 0.6589], ["O", 0.8134, 0.9614, 0.8021], ["O", 0.9193, 0.7998, 0.5484], ["Mg", 0.6131, 0.1539, 0.9176], ["O", 0.8231, 0.0227, 0.6424], ["Mg", 0.878, 0.5971, 0.8573], ["Mg", 0.9182, 0.6629, 0.6849], ["O", 0.7781, 0.4434, 0.8424], ["O", 0.6295, 0.6395, 0.986], ["O", 0.8635, 0.3216, 0.5578], ["Mg", 0.4446, 0.4016, 0.9156], ["Mg", 0.6398, 0.529, 0.6543], ["Mg", 0.218, 0.9123, 0.5865], ["O", 0.8704, 0.3944, 0.4469], ["Ta", 0.5568, 0.9491, 0.6002], ["O", 0.3657, 0.3683, 0.441], ["O", 0.6521, 0.2136, 0.7875], ["O", 0.531, 0.3239, 0.8608], ["Mg", 0.778, 0.8782, 0.6776], ["Mg", 0.3941, 0.5805, 0.7603], ["Mg", 0.5954, 0.1587, 0.5126], ["Mg", 0.9141, 0.3685, 0.807], ["O", 0.7172, 0.0466, 0.956], ["O", 0.5139, 0.396, 0.6478], ["Mg", 0.7154, 0.8273, 0.8479], ["Mg", 0.8696, 0.3829, 0.9173], ["O", 0.2633, 0.0852, 0.6289], ["Mg", 0.0858, 0.6969, 0.5134], ["Mg", 0.1096, 0.6286, 0.9193], ["Ta", 0.076, 0.5376, 0.766], ["Mg", 0.4003, 0.6476, 0.8591], ["O", 0.3193, 0.8175, 0.8393], ["O", 0.2072, 0.7486, 0.4737], ["O", 0.1661, 0.8464, 0.6498], ["O", 0.4084, 0.8591, 0.6017], ["O", 0.668, 0.6682, 0.4412], ["Mg", 0.5501, 0.3629, 0.7125], ["Ta", 0.6125, 0.6849, 0.4982], ["Mg", 0.4634, 0.9189, 0.8322], ["O", 0.5086, 0.513, 0.4824], ["Mg", 0.8433, 0.9072, 0.5034], ["O", 0.4906, 0.7992, 0.959], ["Mg", 0.9207, 0.8254, 0.9173], ["O", 0.8265, 0.035, 0.55], ["Ta", 0.2134, 0.9994, 0.6782], ["O", 0.2885, 0.3544, 0.6617], ["O", 0.0624, 0.0622, 0.6884], ["Mg", 0.4572, 0.3645, 0.805], ["O", 0.7442, 0.2334, 0.4818], ["O", 0.9323, 0.4892, 0.6671], ["O", 0.7444, 0.7234, 0.8006], ["O", 0.2081, 0.1845, 0.4563], ["O", 0.775, 0.285, 0.6463], ["O", 0.1976, 0.0862, 0.8629], ["O", 0.0225, 0.2893, 0.6328], ["O", 0.7366, 0.0056, 0.7237], ["O", 0.3698, 0.197, 0.8031], ["Mg", 0.6677, 0.8589, 0.7603], ["Mg", 0.4343, 0.9241, 0.5065], ["Mg", 0.1106, 0.1636, 0.6028], ["O", 0.3769, 0.3953, 0.9842], ["O", 0.1227, 0.119, 0.9827], ["O", 0.0546, 0.673, 0.7235], ["O", 0.2244, 0.636, 0.7818], ["O", 0.0017, 0.6533, 0.8127], ["Mg", 0.4628, 0.104, 0.7533], ["O", 0.6792, 0.485, 0.712], ["O", 0.1345, 0.4185, 0.7264], ["O", 0.5518, 0.8296, 0.8758], ["Mg", 0.4315, 0.9133, 0.9195], ["O", 0.2709, 0.9643, 0.948], ["O", 0.6801, 0.8371, 0.5004], ["Mg", 0.8352, 0.3939, 0.7082], ["O", 0.5565, 0.1157, 0.6248], ["O", 0.4103, 0.3984, 0.7475], ["Mg", 0.3576, 0.7006, 0.568], ["O", 0.8979, 0.1865, 0.8104], ["O", 0.3806, 0.8892, 0.4428], ["O", 0.0116, 0.5723, 0.4764], ["O", 0.1843, 0.7435, 0.5645], ["Mg", 0.9212, 0.1649, 0.6685], ["O", 0.8534, 0.2194, 0.7252], ["O", 0.2192, 0.5477, 0.956], ["O", 0.9949, 0.498, 0.8932], ["O", 0.0884, 0.4133, 0.8097], ["O", 0.957, 0.996, 0.8958], ["Mg", 0.1075, 0.426, 0.6656], ["O", 0.9032, 0.7696, 0.6328]]}, "structure_after_r2scan": {"lattice_angstrom": [[10.88, 0.0, 0.0], [0.0, 10.88, 0.0], [0.0, 0.0, 31.861]], "sites_fractional": [["Si", 0.964, 0.9728, 0.4284], ["Si", 0.267, 0.2651, 0.4193], ["Si", 0.9752, 0.495, 0.4337], ["Si", 0.2693, 0.7761, 0.4301], ["Si", 0.4749, 0.9921, 0.4231], ["Si", 0.7782, 0.2711, 0.432], ["Si", 0.4727, 0.4667, 0.4327], ["Si", 0.7597, 0.7592, 0.4137], ["Si", 0.1168, 0.3844, 0.3876], ["Si", 0.3735, 0.1266, 0.3782], ["Si", 0.124, 0.8778, 0.3874], ["Si", 0.3751, 0.6236, 0.39], ["Si", 0.6255, 0.3724, 0.3896], ["Si", 0.8739, 0.1267, 0.3863], ["Si", 0.6198, 0.8855, 0.3812], ["Si", 0.8826, 0.6196, 0.3806], ["Si", 0.0018, 0.2513, 0.3429], ["Si", 0.2437, 0.9978, 0.3405], ["Si", 0.006, 0.7517, 0.3413], ["Si", 0.2491, 0.5031, 0.3437], ["Si", 0.5071, 0.2529, 0.3412], ["Si", 0.7505, 0.0064, 0.3407], ["Si", 0.4973, 0.7463, 0.3426], ["Si", 0.7466, 0.4964, 0.3422], ["Si", 0.125, 0.125, 0.2988], ["Si", 0.375, 0.375, 0.2988], ["Si", 0.125, 0.625, 0.2988], ["Si", 0.375, 0.875, 0.2988], ["Si", 0.625, 0.125, 0.2988], ["Si", 0.875, 0.375, 0.2988], ["Si", 0.625, 0.625, 0.2988], ["Si", 0.875, 0.875, 0.2988], ["Si", 0.0, 0.0, 0.2561], ["Si", 0.25, 0.25, 0.2561], ["Si", 0.0, 0.5, 0.2561], ["Si", 0.25, 0.75, 0.2561], ["Si", 0.5, 0.0, 0.2561], ["Si", 0.75, 0.25, 0.2561], ["Si", 0.5, 0.5, 0.2561], ["Si", 0.75, 0.75, 0.2561], ["Si", 0.125, 0.375, 0.2134], ["Si", 0.375, 0.125, 0.2134], ["Si", 0.125, 0.875, 0.2134], ["Si", 0.375, 0.625, 0.2134], ["Si", 0.625, 0.375, 0.2134], ["Si", 0.875, 0.125, 0.2134], ["Si", 0.625, 0.875, 0.2134], ["Si", 0.875, 0.625, 0.2134], ["Si", 0.0, 0.25, 0.1707], ["Si", 0.25, 0.0, 0.1707], ["Si", 0.0, 0.75, 0.1707], ["Si", 0.25, 0.5, 0.1707], ["Si", 0.5, 0.25, 0.1707], ["Si", 0.75, 0.0, 0.1707], ["Si", 0.5, 0.75, 0.1707], ["Si", 0.75, 0.5, 0.1707], ["Si", 0.125, 0.125, 0.1281], ["Si", 0.375, 0.375, 0.1281], ["Si", 0.125, 0.625, 0.1281], ["Si", 0.375, 0.875, 0.1281], ["Si", 0.625, 0.125, 0.1281], ["Si", 0.875, 0.375, 0.1281], ["Si", 0.625, 0.625, 0.1281], ["Si", 0.875, 0.875, 0.1281], ["Si", 0.0017, 0.9986, 0.086], ["Si", 0.25, 0.2489, 0.0842], ["Si", 0.0007, 0.4977, 0.084], ["Si", 0.2513, 0.7498, 0.0849], ["Si", 0.5001, 0.001, 0.0844], ["Si", 0.7512, 0.2491, 0.0838], ["Si", 0.5013, 0.499, 0.085], ["Si", 0.7524, 0.7477, 0.0863], ["Si", 0.1248, 0.3732, 0.0396], ["Si", 0.3736, 0.1217, 0.0402], ["Si", 0.1249, 0.8734, 0.0426], ["Si", 0.3787, 0.6287, 0.0419], ["Si", 0.6254, 0.374, 0.0407], ["Si", 0.8796, 0.1213, 0.0421], ["Si", 0.631, 0.8756, 0.0439], ["Si", 0.8707, 0.6203, 0.0422], ["Si", 0.0248, 0.2205, 0.9982], ["Si", 0.2309, 0.0105, 0.998], ["Si", 0.978, 0.7657, 0.0028], ["Si", 0.2708, 0.4866, 0.0004], ["Si", 0.4769, 0.2705, 0.9995], ["Si", 0.7727, 0.9767, 0.9998], ["Si", 0.5297, 0.7341, 0.0015], ["Si", 0.7303, 0.5166, 0.997], ["Mg", 0.9255, 0.149, 0.5213], ["Ta", 0.9035, 0.9003, 0.5924], ["O", 0.0647, 0.8579, 0.8038], ["O", 0.3453, 0.8375, 0.7064], ["O", 0.2897, 0.9805, 0.5313], ["O", 0.7742, 0.4671, 0.9528], ["Mg", 0.2111, 0.6816, 0.6942], ["O", 0.5526, 0.1553, 0.704], ["O", 0.8127, 0.7195, 0.7182], ["Mg", 0.7428, 0.5726, 0.755], ["O", 0.102, 0.1718, 0.5432], ["O", 0.9647, 0.2515, 0.9531], ["O", 0.9083, 0.4598, 0.7584], ["O", 0.4929, 0.047, 0.8846], ["O", 0.8765, 0.8711, 0.9835], ["O", 0.6034, 0.2939, 0.5473], ["Mg", 0.1492, 0.9607, 0.9044], ["Mg", 0.9398, 0.7468, 0.7719], ["O", 0.5607, 0.6977, 0.7386], ["O", 0.7288, 0.5606, 0.529], ["Mg", 0.8364, 0.632, 0.5761], ["Mg", 0.6085, 0.4592, 0.8604], ["O", 0.2411, 0.5921, 0.865], ["Ta", 0.3773, 0.1772, 0.8634], ["O", 0.0279, 0.7164, 0.9583], ["O", 0.5032, 0.512, 0.8122], ["O", 0.1146, 0.7851, 0.8844], ["O", 0.3016, 0.3242, 0.8836], ["Ta", 0.4837, 0.7392, 0.6896], ["Mg", 0.7202, 0.2447, 0.8425], ["Mg", 0.9596, 0.9952, 0.8304], ["O", 0.862, 0.854, 0.4386], ["O", 0.3535, 0.2471, 0.5321], ["Mg", 0.4576, 0.393, 0.5348], ["Mg", 0.8824, 0.1077, 0.9262], ["O", 0.9899, 0.5145, 0.5861], ["Mg", 0.6936, 0.091, 0.6738], ["Mg", 0.7476, 0.3759, 0.521], ["O", 0.591, 0.8568, 0.6656], ["O", 0.2059, 0.547, 0.6435], ["O", 0.0625, 0.9647, 0.5951], ["O", 0.5066, 0.2284, 0.9524], ["O", 0.3672, 0.587, 0.6985], ["O", 0.3916, 0.4989, 0.5839], ["O", 0.8004, 0.716, 0.8908], ["O", 0.5189, 0.6166, 0.6452], ["Mg", 0.2845, 0.2757, 0.7253], ["O", 0.5126, 0.5493, 0.9008], ["O", 0.5732, 0.9653, 0.7821], ["O", 0.7142, 0.8264, 0.5939], ["Mg", 0.6369, 0.2625, 0.6065], ["O", 0.7593, 0.4824, 0.6078], ["Ta", 0.3769, 0.4807, 0.6432], ["O", 0.4727, 0.7234, 0.5187], ["Mg", 0.1586, 0.4275, 0.864], ["Ta", 0.7549, 0.0847, 0.7681], ["Ta", 0.1716, 0.7327, 0.8301], ["O", 0.5088, 0.0524, 0.4682], ["Ta", 0.2427, 0.1371, 0.5132], ["O", 0.9754, 0.0191, 0.477], ["Mg", 0.094, 0.6552, 0.6085], ["Ta", 0.9025, 0.3779, 0.6088], ["O", 0.5578, 0.9917, 0.5461], ["O", 0.778, 0.218, 0.8974], ["O", 0.3175, 0.0942, 0.7128], ["Mg", 0.6199, 0.6881, 0.9182], ["Mg", 0.4222, 0.1614, 0.6582], ["O", 0.8039, 0.938, 0.8035], ["O", 0.9359, 0.7732, 0.5467], ["Mg", 0.6255, 0.1504, 0.9192], ["O", 0.8396, 0.9918, 0.6425], ["Mg", 0.8821, 0.5804, 0.8539], ["Mg", 0.9288, 0.6293, 0.6831], ["O", 0.7841, 0.4212, 0.8424], ["O", 0.6321, 0.6304, 0.9848], ["O", 0.8732, 0.2947, 0.5568], ["Mg", 0.3893, 0.4369, 0.9244], ["Mg", 0.6529, 0.5003, 0.6538], ["Mg", 0.2338, 0.8853, 0.5862], ["O", 0.8716, 0.3856, 0.4461], ["Ta", 0.5698, 0.9216, 0.5986], ["O", 0.367, 0.3594, 0.4415], ["O", 0.6449, 0.2138, 0.7837], ["O", 0.5446, 0.2831, 0.8599], ["Mg", 0.7832, 0.8448, 0.675], ["Mg", 0.4088, 0.5438, 0.7604], ["Mg", 0.6016, 0.1404, 0.5116], ["Mg", 0.9173, 0.3409, 0.8065], ["O", 0.7298, 0.0361, 0.9553], ["O", 0.5268, 0.3664, 0.6471], ["Mg", 0.725, 0.8016, 0.8442], ["Mg", 0.8789, 0.374, 0.9169], ["O", 0.2769, 0.0529, 0.6295], ["Mg", 0.0918, 0.6838, 0.5131], ["Mg", 0.1225, 0.6169, 0.9187], ["Ta", 0.0903, 0.5043, 0.7662], ["Mg", 0.428, 0.6406, 0.8532], ["O", 0.3313, 0.8006, 0.8264], ["O", 0.2111, 0.7419, 0.4738], ["O", 0.1826, 0.8145, 0.651], ["O", 0.4207, 0.8327, 0.5983], ["O", 0.6716, 0.6598, 0.4398], ["Mg", 0.5678, 0.3277, 0.7112], ["Ta", 0.6254, 0.6636, 0.4977], ["Mg", 0.4765, 0.9131, 0.8317], ["O", 0.5184, 0.4944, 0.4817], ["Mg", 0.8584, 0.886, 0.5028], ["O", 0.5035, 0.7943, 0.9557], ["Mg", 0.9313, 0.8126, 0.9163], ["O", 0.8454, 0.0091, 0.5506], ["Ta", 0.2259, 0.968, 0.6789], ["O", 0.3019, 0.3235, 0.66], ["O", 0.0754, 0.0299, 0.6902], ["Mg", 0.4951, 0.3271, 0.7996], ["O", 0.7472, 0.219, 0.4799], ["O", 0.9456, 0.4547, 0.6676], ["O", 0.7736, 0.6928, 0.7993], ["O", 0.2105, 0.1745, 0.4565], ["O", 0.7851, 0.2569, 0.6445], ["O", 0.2494, 0.067, 0.8705], ["O", 0.0334, 0.2554, 0.6333], ["O", 0.7447, 0.9675, 0.7217], ["O", 0.3856, 0.1729, 0.8045], ["Mg", 0.6881, 0.826, 0.7591], ["Mg", 0.4425, 0.9045, 0.5056], ["Mg", 0.1261, 0.1338, 0.6029], ["O", 0.3803, 0.3849, 0.9878], ["O", 0.1263, 0.1133, 0.9848], ["O", 0.0587, 0.6483, 0.725], ["O", 0.2387, 0.5988, 0.7791], ["O", 0.0227, 0.6239, 0.8123], ["Mg", 0.4657, 0.0825, 0.7525], ["O", 0.691, 0.4551, 0.7114], ["O", 0.1469, 0.3885, 0.7254], ["O", 0.5553, 0.7893, 0.8667], ["Mg", 0.4327, 0.9218, 0.9243], ["O", 0.2733, 0.9537, 0.9524], ["O", 0.698, 0.8122, 0.5028], ["Mg", 0.8452, 0.361, 0.7085], ["O", 0.5708, 0.0863, 0.6239], ["O", 0.426, 0.3663, 0.7448], ["Mg", 0.3695, 0.6751, 0.5653], ["O", 0.874, 0.1617, 0.8093], ["O", 0.3829, 0.8791, 0.4415], ["O", 0.0147, 0.5617, 0.4758], ["O", 0.1969, 0.717, 0.5642], ["Mg", 0.9354, 0.1307, 0.6702], ["O", 0.8395, 0.1813, 0.7234], ["O", 0.2433, 0.5295, 0.9526], ["O", 0.0063, 0.4887, 0.892], ["O", 0.0934, 0.3804, 0.8096], ["O", 0.9692, 0.9834, 0.8938], ["Mg", 0.1208, 0.3934, 0.6645], ["O", 0.9198, 0.7373, 0.6306]]}, "definitions": "The barrier for holes is the channel's valence edge less the insulator's, and that for electrons is the insulator's conduction edge less the channel's. By our own rule, the glass's valence edge passes over one filled level for every 20 anions, which in oxides usually puts it 0.2 to 0.7 eV under the highest, and with nitrogen can put it further. Its conduction edge passes over up to as many empty levels that are spread over fewer than ten atoms.", "run_times": ["r²SCAN and HSE06 on the channel's crystal in our DFT code (8 atoms): 26 s on 16 vCPUs (Intel Xeon).", "melt, quench and vibrations of the glass with PET-MAD, 6 runs (115 atoms): 1,229 to 3,295 s each on 4 vCPUs (AMD EPYC, Intel Xeon).", "r²SCAN relaxation of the glass in our DFT code, 6 runs (115 atoms): 214 to 335 s each on 16 vCPUs (AMD EPYC, Intel Xeon).", "levels of the glass in our DFT code, once with HSE06 and twice with dielectric-dependent PBE0, 6 runs (115 atoms): 270 to 458 s each on 16 vCPUs (AMD EPYC, Intel Xeon).", "melt and quench of the insulator on the channel with PET-MAD, 10 runs (242 atoms): 735 to 1,507 s each on 16 vCPUs (AMD EPYC, Intel Xeon).", "r²SCAN relaxation of the stack in our DFT code, 10 runs (242 atoms): 134 to 417 s each on 16 vCPUs (AMD EPYC, Intel Xeon)."]}